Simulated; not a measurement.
{"formula": "Y2NiGa", "space_group": "P2_1/m", "property": "orbital make-up of the electronic states", "method": {"name": "r²SCAN, with Löwdin's projections of the states", "program": "our DFT code", "known_error": "In our tests on 61 crystals, our DFT code and VASP agreed within 0.05 eV on a centre and 1 point on a share nine times in ten, but another choice of orbitals often changes a share by 10 to 60% of itself, and typically moves a centre by 0.1 eV, or by 0.3 for an early metal's d and 0.7 for a metal's p."}, "notes": ["Our DFT code projects the states on free atoms' orbitals, made orthogonal by Löwdin's method, and our own script averages over energy, so counts and shares are approximate.", "A shell's centre is the mean energy of the middle 80% of its filled states, over all its element's atoms, and its marks are the means around their 10% and 90% points. Its count includes its share of the bonds, so a formally empty shell has one too.", "Energies are from the Fermi level, and states are counted down to −12 eV, or −17 for Y 4d, Ga 4s and Ga 4p. A shell may have gaps between its marks, so its centre is a mean and needn't be a level. Weight in a distant band can pull a mark far out, and the centre too.", "Densities of states are of both spins, and are converged to about 5%, except beside narrow peaks and in dips. Those at the Fermi level are averaged over about 0.1 eV, so beside a steep edge they take in its tail.", "The rest of the states lies in shells that aren't named, such as most elements' outer s, or in no orbital, as between the atoms. Most metals' empty p shells aren't projected on, so their neighbours' counts and shares take in part of that weight.", "The d shell of Y is wide enough to take in part of the neighbours' states, so its weight in the filled states and at the Fermi level can be too high."], "values": {"filled_shells": {"Y 4d": {"electrons_per_atom": 2.0, "centre_eV": -1.7, "lower_mark_eV": -4.7, "upper_mark_eV": -0.3}, "Ni 3d": {"electrons_per_atom": 8.8, "centre_eV": -1.76, "lower_mark_eV": -2.3, "upper_mark_eV": -1.0}, "Ga 4s": {"electrons_per_atom": 1.2, "centre_eV": -6.37, "lower_mark_eV": -7.3, "upper_mark_eV": -3.0}, "Ga 4p": {"electrons_per_atom": 2.5, "centre_eV": -1.83, "lower_mark_eV": -3.7, "upper_mark_eV": -0.3}}, "states_at_the_fermi_level_per_eV_per_atom": 0.68, "mean_states_per_eV_per_atom_in_ranges_from_the_fermi_level": {"−1.5 to 0 eV": 0.87, "−0.3 to 0 eV": 0.84, "0 to 0.3 eV": 0.55, "0 to 1.5 eV": 0.8}, "shares_at_the_fermi_level_percent": {"Y 4d": 46, "Ga 4p": 28, "Ni 3d": 15, "Ga 4s": 1, "the rest": 11}, "states_at_the_fermi_level_per_eV_per_atom_of_its_element": {"Y 4d": 0.63, "Ni 3d": 0.4, "Ga 4s": 0.019, "Ga 4p": 0.74}}, "structure": {"cell": {"a": 5.893, "b": 4.313, "c": 7.424, "beta": 112.05}, "sites": [["Y", "2e", 0.1759, 0.25, 0.4146], ["Y", "2e", 0.7252, 0.25, 0.9321], ["Ni", "2e", 0.174, 0.25, 0.7882], ["Ga", "2e", 0.6231, 0.25, 0.2897]], "relaxed_in": "r²SCAN", "starting_structure": "a calculated one from the Alexandria database"}, "ground_state": {"method": "r²SCAN", "program": "our DFT code", "energy_above_hull_meV_per_atom": 43, "magnetic_order": "none"}, "notes_on_the_results": {"notes": ["Within 1.5 eV of the Fermi level the density of states, per eV and atom and averaged over about 0.1 eV, is highest (1.92) at the lower end of that range. Within 1.5 eV of the Fermi level it is lowest (0.51) at +0.40 eV."]}, "run_times": {"this_property": ["Our DFT code, r²SCAN single point with density of states (8 atoms, 280 k-points, 1,800-point k-mesh for the density of states): 33 s on 16 vCPUs (AMD EPYC)."]}}